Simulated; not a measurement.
{"formula": "Li2AgTiF8", "space_group": "Cmmm", "property": "effective masses", "method": {"name": "r²SCAN without spin–orbit coupling or phonons, as the bare bands' conductivity masses, averaged over each edge's carriers at 300 K", "program": "The DFT code and BoltzTraP2 26.3.1"}, "notes": ["A carrier's mass is the harmonic mean over directions.", "The distance to the next band is the least at one k-point, among the states within 0.1 eV of the edge.", "The masses are averaged over magnetic domains.", "The moments are held in their order, which a real crystal may have lost at 300 K. Another order, even of nearly the same energy, can halve or double a heavy mass.", "Values are capped at 50 mₑ. A heavier mass is only rough, and the interpolation's noise can make it far too light.", "The remaining notes are on the crystal's structure and ground state.", "r²SCAN can choose the wrong magnetic order, or give one to a crystal that really has none."], "caution": "Some of these results are doubtful; see the notes after them.", "structure": {"cell": {"a": 6.509, "b": 6.526, "c": 6.633}, "sites": [["Li", "4k", 0, 0, 0.2401], ["Ag", "2b", 0.5, 0, 0], ["Ti", "2c", 0.5, 0, 0.5], ["F", "4g", 0.1898, 0, 0], ["F", "4h", 0.2156, 0, 0.5], ["F", "8n", 0, 0.3001, 0.2945]], "relaxed_in": "r²SCAN", "starting_structure": "a calculated one from the Alexandria database"}, "values": {"electron_mass_mₑ": 15, "electron_masses_by_direction_mₑ": {"along a": 9.5, "along c": 13, "along b": "over 50"}, "electron_density_of_states_mass_mₑ": 16, "effective_density_of_conduction_states_at_300_K_per_cm3": 1.6e+21, "distance_to_the_next_conduction_band_of_its_spin_eV": 1.98, "hole_mass_mₑ": 4.2, "hole_masses_by_direction_mₑ": {"along a": 1.5, "along c": 24, "along b": "over 50"}, "hole_density_of_states_mass_mₑ": 14, "effective_density_of_valence_states_at_300_K_per_cm3": 1.3e+21, "distance_to_the_next_valence_band_of_its_spin_eV": 0.29}, "ground_state": {"method": "r²SCAN", "program": "dft", "energy_above_hull_meV_per_atom": 47, "magnetic_order": "antiferromagnetic"}, "notes_on_the_results": {"notes": ["Electrons: 9.50 mₑ along a, 12.6 along c and 81 along b, with a harmonic mean of 15.2. Their density-of-states mass, with all bands and valleys, is 16.0 mₑ. At the edge's own wavevector, the next band of its spin lies 2.10 eV higher. Among the states within 0.1 eV of the edge, that vertical distance falls to about 1.98 eV.", "Holes: 1.52 mₑ along a, 24.4 along c and 110 along b, with a harmonic mean of 4.24. Their density-of-states mass, with all bands and valleys, is 13.6 mₑ. At the edge's own wavevector, the next band of its spin lies 0.43 eV lower. Among the states within 0.1 eV of the edge, that vertical distance falls to about 0.29 eV.", "The gap of these bands, 1.27 eV, is well under HSE06's, 3.01, so their edges may be other states than the real ones, or have other shapes.", "The magnetic cell is twice as large as the crystal's primitive cell. That folds the bands, so the next band can be the same one, brought from another wavevector.", "The remaining notes are on the crystal's structure and ground state.", "Without a U, the gap in r²SCAN of a compound with moments on an open d shell can be several times too narrow."], "on_the_method": {"known_error": "We have no test on magnets or on bands as narrow as its electrons' and holes', whose masses depend strongly on the functional, and whose real carriers often hop as small polarons."}}, "run_times": {"this_property": ["r²SCAN single point with band energies, 6 runs (24 atoms, 128 k-points, spin-polarised): from 9 s (bands at 1 k-point) to 66 s (bands at 291 k-points) on 16 vCPUs, summing to 2.7 min.", "BoltzTraP2, band interpolation and Boltzmann transport (24 atoms, 6 bands, 582 irreducible k-points): 5 s on 4 vCPUs (AMD EPYC).", "Together these used 43 vCPU-minutes."]}}